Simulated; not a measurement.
{"material": "amorphous Si₆₀La₄₀ oxide", "nominal_atomic_percent": {"La": 14.29, "O": 64.29, "Si": 21.43}, "how_its_cells_were_made": "The learned potential PET-MAD-S 1.6 cooled 6 melts of about 98 atoms (starting temperature 3800 to 4300 K) at 83 to 94 K/ps, with its pressure corrected to DFT's, to 45% of their starting temperature, and then to 300 K in a few ps. VASP, in r²SCAN+rVV10 without spin, then relaxed each glass's atoms and volume at 0 K. Springs kept the hot anions from pairing. So fast a quench leaves more disorder than a real glass has, and the composition may really crystallise or unmix.", "cells": 6, "density": {"method": "The volume that VASP's r²SCAN+rVV10 gave after the learned potential's quench.", "known_error": "It was 4% from the measured density (root mean square) in 45 oxide glasses and dense films.", "g_per_cm3": 4.25}, "thermal_conductivity": {"method": "Calculated by the harmonic theory of Allen and Feldman, in r²SCAN+rVV10 without spin, by our plane-wave PAW DFT code. That relaxed each cell's atoms again at its volume, to 0.003 eV/Å, and found its force constants by perturbation theory, at 500 eV and Γ. They were interpolated to 4×4×4 wavevectors, with the long-ranged forces of the Born charges. A mode's diffusivity sums its couplings to the others by the heat flux, and we gave that sum's delta function a Gaussian's standard deviation of 1.2 to 1.3 meV, which is four spacings of the lower half of the modes. The modes have Bose–Einstein statistics, and the structure is frozen at every temperature. Anharmonicity, the long free paths of sound waves, any electrons' heat and a film's interfaces are left out.", "known_error": "It usually reads low, and it failed its check on films. For about 55 bulk oxide glasses at room temperature, it gave a median 0.8 of the measured value, and 0.65 to 1.1 for eight in ten. About a quarter of those were measured as diffusivities, which we multiplied by our own heat capacities. For 19 oxide and nitride films the median was 0.8 too, but that range was 0.5 to 1.6, and it predicted the changes between one laboratory's films no better than assuming none. In–Zn and In–Ga–Zn oxides read 0.45 to 0.75, and no oxide of Hf or Zr could be checked. Other temperatures are nearly unchecked, and the cold values can be much lower still, as Si₃N₄'s was at 100 K.", "numerical_tests": "In tests on three to fourteen oxide cells each, other k-points, a higher cutoff or HSE06 moved the value at 300 K by under 2%. Twice the atoms moved Al₂O₃'s by 2%, and SiO₂'s by −1 ± 8%. VASP's force constants, with our own sum, agreed within 3% in two cells.", "cautions": ["Some of these results are doubtful; see the notes after them."], "at_300_k_w_per_m_k": 0.628, "its_standard_error_over_the_cells": 0.02, "by_cell_at_300_k_w_per_m_k": {"1": 0.605, "2": 0.681, "3": 0.645, "4": 0.661, "5": 0.547, "6": 0.631}, "thermal_diffusivity_at_300_k_mm2_per_s": 0.316, "by_temperature_w_per_m_k": {"100 K": 0.353, "150 K": 0.461, "200 K": 0.535, "250 K": 0.589, "300 K": 0.628, "400 K": 0.682, "500 K": 0.716, "600 K": 0.738}, "notes_on_the_results": {"cautions": ["In cells 1, 2 and 6, some interpolated modes away from Γ are imaginary, and are left out."]}}, "minimum_thermal_conductivity": {"method": "Cahill and Pohl's formula, for comparison, with the speeds of sound from Voigt's averages of VASP's r²SCAN+rVV10 elastic constants. For those a learned potential proposed how the ions follow a strain.", "known_error": "For about 75 oxides and nitrides, the value at 300 K was a median 1.0 times the measured one, and 0.7 to 1.6 for eight in ten. Such cells' Young's moduli average about a fifth under the measured ones, so the speeds are probably a tenth low.", "longitudinal_and_transverse_speeds_km_per_s": [4.77, 2.5], "at_300_k_w_per_m_k": 0.85, "at_high_temperature_w_per_m_k": 0.93}, "thermodynamics": {"method": "Our harmonic sums over the same r²SCAN+rVV10 modes of our DFT code, at constant volume.", "known_error": "They weren't checked against measurements. They leave out anharmonicity, expansion, the glass transition and the configurational entropy.", "heat_capacity_j_per_g_k": {"100 K": 0.203, "150 K": 0.294, "200 K": 0.365, "250 K": 0.422, "300 K": 0.468, "400 K": 0.534, "500 K": 0.577, "600 K": 0.605}, "vibrational_entropy_at_300_k_j_per_k_and_mole_of_atoms": 18.5, "zero_point_energy_mev_per_atom": 84.6}, "vibrations": {"method": "Our sums over the same harmonic r²SCAN+rVV10 modes and Allen–Feldman diffusivities of our DFT code, with the cells pooled. A participation ratio is 1 where all atoms share a mode's energy equally.", "known_error": "They weren't checked against measurements. In four cells of various glasses, VASP's wavenumbers agreed within about 5 cm⁻¹ (root mean square). So small a cell describes the lowest band poorly, and overstates a localised mode's participation ratio.", "columns": ["per cent of the modes", "their mean diffusivity in mm²/s", "per cent of the conductivity at 300 K", "their mean participation ratio at Γ", "per cent of the infrared intensity at Γ, by the Born charges of every cell"], "by_wavenumber_per_cm": {"0 to 100": [10.0, 0.585, 27.1, 0.21, 1.2], "100 to 200": [17.0, 0.366, 27.9, 0.36, 7.4], "200 to 300": [14.0, 0.271, 15.8, 0.4, 7.7], "300 to 400": [11.7, 0.245, 10.6, 0.36, 5.9], "400 to 500": [11.6, 0.277, 10.3, 0.4, 11.4], "500 to 600": [7.3, 0.199, 4.1, 0.31, 5.4], "600 to 700": [3.5, 0.075, 0.6, 0.18, 2.4], "700 to 800": [3.8, 0.075, 0.5, 0.15, 4.0], "800 to 900": [4.6, 0.074, 0.4, 0.1, 11.4], "900 to 1000": [8.8, 0.158, 1.4, 0.18, 25.8], "1000 to 1100": [6.4, 0.222, 1.1, 0.16, 13.1], "1100 to 1200": [1.3, 0.173, 0.1, 0.05, 3.8], "1200 to 1300": [0.1, 0.056, 0.0, 0.02, 0.4]}}, "dielectric_response": {"method": "Perturbation theory in r²SCAN+rVV10 by our DFT code, on a shifted 2×2×2 mesh, with the ions' part from the harmonic modes at Γ. One soft mode can dominate that part in a cell, so these are medians over every cell.", "known_error": "These weren't themselves checked against measurements. In 356 oxide cells both constants were a median 2% above those of a method in VASP, whose static constant erred by about 25% against measured oxides. That one was 1.6 to 1.8 times too high for five of nine films with much La or Zr, and only 0.4 to 0.6 of the four highest measured constants, those of Nb₂O₅, SrTa₂O₆, LaLuO₃ and a bismuth borate.", "electronic_dielectric_constant": 3.07, "static_dielectric_constant": 13.0, "mean_born_charges_e": {"La": 4.01, "O": -1.96, "Si": 3.22}}, "run_times": ["r²SCAN+rVV10 relaxation, perturbation theory with a field and Allen–Feldman sums in our DFT code, 6 runs (98 atoms): 461 to 680 s each on 16 vCPUs (AMD EPYC)."]}